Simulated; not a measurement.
{"formula": "Ba3InS4Cl", "space_group": "I4/mcm", "property": "the gap's shift by zero-point motion and by warming, and its slope", "method": {"name": "the gap with temperature, starting from the crystal as relaxed in r²SCAN+rVV10", "program": "VASP 6.6.1; our DFT code; the learned potential PET-OMAD; the learned potential PET-MAD", "settings": {"functional": "r2SCAN"}, "run_in": "r²SCAN", "in_general": "Second-order perturbation theory (Allen, Heine and Cardona, non-adiabatic) shifts the ground state's band edges by PBEsol's or r²SCAN's harmonic phonons, corrected for long polar waves. Thermal expansion comes from a learned potential, which relaxes the crystal itself, and its effect from the ground state's method. Anharmonicity, spin–orbit coupling and excitons are omitted. PBE's zero-point shifts mostly lie within 25% of measured ones (Miglio and others, 2020), and slopes are usually too gentle. A run that names no functional takes r²SCAN where the tool allows that for the crystal, and otherwise PBEsol. In our tests on 15 crystals, r²SCAN's zero-point shifts were 40% over measured ones at the median. PBEsol's shifts are ABINIT's or Quantum ESPRESSO 7.5's, with our own pseudopotentials. r²SCAN's are VASP's, from displaced supercells. Our scripts join the sums and work out α, the expansion, supercells' force constants and, outside ABINIT, the longest waves."}, "caution": "Some of these results are doubtful; see the notes after them.", "structure": {"cell": {"a": 8.335, "c": 14.435}, "sites": [["Ba", "4a", 0, 0, 0.25], ["Ba", "8h", 0.1533, 0.6533, 0], ["In", "4b", 0, 0.5, 0.25], ["S", "16l", 0.1597, 0.6597, 0.3574], ["Cl", "4c", 0, 0, 0]], "relaxed_in": "r²SCAN+rVV10", "starting_structure": "a measured one from the Crystallography Open Database"}, "values": {"zero-point_shift_of_the_gap_with_r²SCAN's_phonons_in_meV": null, "shift_of_the_gap_at_300_K_from_the_static_crystal's_with_r²SCAN's_phonons_in_meV": null, "change_of_the_gap_with_temperature_near_300_K_with_r²SCAN's_phonons_in_meV/K": null, "change_of_the_gap_with_temperature_near_300_K_at_a_fixed_lattice_with_r²SCAN's_phonons_in_meV/K": -0.806, "zero-point_shift_of_the_gap_at_a_fixed_lattice_with_r²SCAN's_phonons_in_meV": -205, "shift_of_the_gap_at_300_K_at_a_fixed_lattice_with_r²SCAN's_phonons_in_meV": -366, "band_gap_at_300_K_with_r²SCAN's_phonons_in_eV": null, "Fröhlich_coupling_α_of_the_more_strongly_coupled_carrier_with_r²SCAN's_phonons": 3.4}, "notes_on_the_results": {"notes": ["The gap with temperature, by the non-adiabatic theory of Allen, Heine and Cardona in VASP, with r²SCAN's electrons and harmonic phonons in the ground state's own cell. Between the ground state's band edges this calculation has a gap of 3.31 eV.", "At a fixed lattice, zero-point motion moves the valence edge (at Γ) by +106 meV and the conduction edge (at the zone-boundary point k = (0, 0, 1)) by −99, and so the gap by −205. At 300 K these are +204, −162 and −366 meV.", "For comparison, the long-range field of polar phonons alone would bind a hole by 81 meV (α = 3.4, with ⟨√m⟩² = 0.8 electron masses), and an electron by 65 meV (α = 2.7, with ⟨√m⟩² = 0.51 electron masses). That is Fröhlich's αħω, with ε∞ = 4.7, ε₀ = 17.3 and a mean polar phonon of 24 meV. The Born charges and ε∞ are by perturbation theory in our DFT code, with r²SCAN.", "The phonons' mean energy is 18 meV. The atoms' root mean square displacements along one axis at 0 and 300 K are, in pm: S 6.0 and 12.1; Cl 6.6 and 16.1; In 3.9 and 9.7; Ba 4.2 and 11.5.", "The crystal distorts, or has imaginary modes at rest or under a slight strain, in the learned potential PET-OMAD, which relaxes the structure in place of DFT. The thermal expansion is left out, since in the learned potential PET-MAD, which relaxes the structure in place of DFT, the crystal's phonons, averaged over its pulls and pushes, have an imaginary mode of 15i cm⁻¹. It may be unstable, or turn so under a slight strain, but a potential can also invent such a mode.", "Without the expansion there are no totals. At a fixed lattice, the gap changes by −0.806 meV/K near 300 K.", "The phonons were calculated in one supercell, of 72 atoms and with one wave vector for its electrons, and interpolated to a mesh of 10×10×10, with a correction for longer polar waves. Halving that mesh moves the shifts at 0 and 300 K by 40 and 15 meV, and the slope by 0.12 meV/K. The sum's broadening, of 20 meV, makes the polar phonons' part of the slope a tenth or two too steep. The conduction edge's shift was taken 0.09 Å⁻¹ from it, at the nearest point that the sums' meshes hold, which makes it less sure."]}, "run_times": {"this_calculation": ["Our DFT code, r²SCAN single point (18 atoms, 16 k-points): 8 s on 4 vCPUs (AMD EPYC).", "Our DFT code, r²SCAN DFPT permittivity and Born charges with their ground state (18 atoms, 16 k-points, further k-points of its own for the field's response): 18 s on 16 vCPUs (Intel Xeon).", "The learned potential PET-OMAD, relaxation, and quasi-harmonic phonons in supercells (18-atom unit cell): 2.3 min on 4 vCPUs (AMD EPYC).", "The learned potential PET-MAD, relaxation, and quasi-harmonic phonons in supercells (18-atom unit cell): 2.9 min on 4 vCPUs (AMD EPYC).", "Our DFT code, r²SCAN+rVV10 single point with band energies (18 atoms, 16 k-points, bands at 11 k-points): 10 s on 4 vCPUs (Intel Xeon).", "Our DFT code, r²SCAN+rVV10 single point with band energies, 2 runs (18 atoms, 16 k-points): 6 s (bands at 26 k-points) and 11 s (bands at 25 k-points) on 16 vCPUs (AMD EPYC)."]}}